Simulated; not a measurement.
{"formula": "C34H20N2O8", "space_group": "P-1", "property": "electric field gradients and quadrupole couplings", "method": {"name": "r²SCAN+rVV10", "program": "dft", "known_error": "In our tests on 74 crystals, 83 quadrupole couplings of various elements lay typically 10% from the measured ones, and within 25% four times in five, though small ones can be far off."}, "notes": ["The gradients are for atoms at rest. Vzz is the tensor's principal value of largest size. A coupling is the size of eQVzz/h, for the isotope's tabulated quadrupole moment Q (Stone, IAEA, INDC(NDS)-0833, 2021). A site's number counts its element's sites in the structure's order.", "Our tests had no ²H, and no ¹⁴N in a molecule. Where water or a CH₃, NH₃ or NH₄ group turns, a measured coupling is an average, and can be far smaller."], "caution": "The crystal's structure or ground state is in some doubt; see the notes after the results.", "structure": {"cell": {"a": 7.184, "b": 8.675, "c": 10.739, "alpha": 79.06, "beta": 76.64, "gamma": 77.04}, "sites": [["C", "2i", 0.0441, 0.4214, 0.2501], ["C", "2i", 0.0415, 0.468, 0.3764], ["C", "2i", 0.0112, 0.1414, 0.8081], ["C", "2i", 0.055, 0.9655, 0.37], ["C", "2i", 0.1095, 0.9315, 0.2399], ["C", "2i", 0.1209, 0.0751, 0.551], ["C", "2i", 0.1292, 0.5643, 0.5384], ["C", "2i", 0.1757, 0.0418, 0.4173], ["C", "2i", 0.1773, 0.5332, 0.4119], ["C", "2i", 0.1702, 0.7134, 0.8277], ["C", "2i", 0.1815, 0.1779, 0.731], ["C", "2i", 0.2373, 0.6356, 0.6078], ["C", "2i", 0.2361, 0.1445, 0.6036], ["C", "2i", 0.281, 0.9752, 0.1601], ["C", "2i", 0.3411, 0.0843, 0.3341], ["C", "2i", 0.3249, 0.6103, 0.8972], ["C", "2i", 0.3932, 0.0507, 0.2069], ["H", "2i", -0.0341, 0.1677, 0.9065], ["H", "2i", 0.0365, 0.7405, 0.8992], ["H", "2i", 0.217, 0.8264, 0.7834], ["H", "2i", 0.3205, 0.9488, 0.0617], ["H", "2i", 0.3099, 0.5576, 0.3461], ["H", "2i", 0.275, 0.233, 0.768], ["H", "2i", 0.3714, 0.1749, 0.5465], ["H", "2i", 0.4331, 0.1453, 0.3667], ["H", "2i", 0.4559, 0.6169, 0.0357], ["H", "2i", 0.5228, 0.0864, 0.1449], ["O", "2i", 0.1623, 0.4319, 0.15], ["O", "2i", 0.3598, 0.6854, 0.981], ["O", "2i", 0.3895, 0.6834, 0.569], ["O", "2i", 0.404, 0.4749, 0.8755], ["N", "2i", 0.1257, 0.6406, 0.7321]], "relaxed_in": "r²SCAN+rVV10", "starting_structure": "a measured one from the Crystallography Open Database"}, "values": {"sites": {"C1": {"Vzz_1e21_V_per_m2": 3.37, "asymmetry": 0.75}, "C2": {"Vzz_1e21_V_per_m2": 2.48, "asymmetry": 0.47}, "C3": {"Vzz_1e21_V_per_m2": 2.81, "asymmetry": 0.3}, "C4": {"Vzz_1e21_V_per_m2": 2.52, "asymmetry": 0.03}, "C5": {"Vzz_1e21_V_per_m2": 2.89, "asymmetry": 0.16}, "C6": {"Vzz_1e21_V_per_m2": 2.63, "asymmetry": 0.33}, "C7": {"Vzz_1e21_V_per_m2": 2.5, "asymmetry": 0.46}, "C8": {"Vzz_1e21_V_per_m2": 2.57, "asymmetry": 0.36}, "C9": {"Vzz_1e21_V_per_m2": 3.55, "asymmetry": 0.17}, "C10": {"Vzz_1e21_V_per_m2": 2.92, "asymmetry": 0.38}, "C11": {"Vzz_1e21_V_per_m2": 3.13, "asymmetry": 0.15}, "C12": {"Vzz_1e21_V_per_m2": 3.37, "asymmetry": 0.7}, "C13": {"Vzz_1e21_V_per_m2": 2.98, "asymmetry": 0.1}, "C14": {"Vzz_1e21_V_per_m2": 2.83, "asymmetry": 0.32}, "C15": {"Vzz_1e21_V_per_m2": 2.93, "asymmetry": 0.03}, "C16": {"Vzz_1e21_V_per_m2": 3.89, "asymmetry": 0.71}, "C17": {"Vzz_1e21_V_per_m2": 3.14, "asymmetry": 0.15}, "H1": {"Vzz_1e21_V_per_m2": 2.92, "asymmetry": 0.07, "isotope": "2H", "quadrupole_coupling_size_MHz": 0.202, "highest_NQR_line_MHz": 0.155}, "H2": {"Vzz_1e21_V_per_m2": 2.66, "asymmetry": 0.08, "isotope": "2H", "quadrupole_coupling_size_MHz": 0.184, "highest_NQR_line_MHz": 0.142}, "H3": {"Vzz_1e21_V_per_m2": 2.64, "asymmetry": 0.09, "isotope": "2H", "quadrupole_coupling_size_MHz": 0.183, "highest_NQR_line_MHz": 0.141}, "H4": {"Vzz_1e21_V_per_m2": 2.9, "asymmetry": 0.07, "isotope": "2H", "quadrupole_coupling_size_MHz": 0.2, "highest_NQR_line_MHz": 0.154}, "H5": {"Vzz_1e21_V_per_m2": 2.82, "asymmetry": 0.04, "isotope": "2H", "quadrupole_coupling_size_MHz": 0.195, "highest_NQR_line_MHz": 0.148}, "H6": {"Vzz_1e21_V_per_m2": 2.83, "asymmetry": 0.06, "isotope": "2H", "quadrupole_coupling_size_MHz": 0.195, "highest_NQR_line_MHz": 0.149}, "H7": {"Vzz_1e21_V_per_m2": 2.83, "asymmetry": 0.08, "isotope": "2H", "quadrupole_coupling_size_MHz": 0.195, "highest_NQR_line_MHz": 0.15}, "H8": {"Vzz_1e21_V_per_m2": 2.8, "asymmetry": 0.08, "isotope": "2H", "quadrupole_coupling_size_MHz": 0.194, "highest_NQR_line_MHz": 0.149}, "H9": {"Vzz_1e21_V_per_m2": 2.03, "asymmetry": 0.2, "isotope": "2H", "quadrupole_coupling_size_MHz": 0.14, "highest_NQR_line_MHz": 0.112}, "H10": {"Vzz_1e21_V_per_m2": 2.9, "asymmetry": 0.08, "isotope": "2H", "quadrupole_coupling_size_MHz": 0.201, "highest_NQR_line_MHz": 0.154}, "O1": {"Vzz_1e21_V_per_m2": -15.6, "asymmetry": 0.09, "isotope": "17O", "quadrupole_coupling_size_MHz": 9.66, "highest_NQR_line_MHz": 2.89}, "O2": {"Vzz_1e21_V_per_m2": 12.5, "asymmetry": 0.15, "isotope": "17O", "quadrupole_coupling_size_MHz": 7.72, "highest_NQR_line_MHz": 2.3}, "O3": {"Vzz_1e21_V_per_m2": -15.7, "asymmetry": 0.07, "isotope": "17O", "quadrupole_coupling_size_MHz": 9.73, "highest_NQR_line_MHz": 2.92}, "O4": {"Vzz_1e21_V_per_m2": -12.5, "asymmetry": 0.34, "isotope": "17O", "quadrupole_coupling_size_MHz": 7.73, "highest_NQR_line_MHz": 2.27}, "N": {"Vzz_1e21_V_per_m2": -7.25, "asymmetry": 0.24, "Vzz_axis": "at 88° to its shortest bond (to C)", "isotope": "14N", "quadrupole_coupling_size_MHz": 3.58, "highest_NQR_line_MHz": 2.9}}}, "ground_state": {"method": "r²SCAN+rVV10", "program": "dft", "energy_above_hull_meV_per_atom": 193, "magnetic_order": "none"}, "notes_on_the_results": {"notes": ["By Löwdin's projections, N's p orbital along the axis of Vzz holds 1.55 electrons, and the two across it 1.19 each on average. These counts move charge from anions to cations, so they compare only between sites with like neighbours, and to about 0.03 electron. In our tests such counts followed large changes of a gradient, but not always those of about 10%.", "The remaining notes are on the crystal's structure and ground state.", "Its volume ends 6% smaller than in the measured structure from which it began. The calculation leaves out thermal and zero-point expansion.", "In our tests on crystals of molecules, so narrow a gap in r²SCAN+rVV10 was typically 25 to 40% narrower than HSE06's, which may itself be too narrow."]}, "run_times": {"this_property": ["r²SCAN+rVV10 single point with electric field gradients (64 atoms, 72 k-points): 26 s on 16 vCPUs (AMD EPYC).", "r²SCAN+rVV10 single point (64 atoms, 72 k-points): 45 s on 16 vCPUs (AMD EPYC).", "Together these used 19 vCPU-minutes."]}}